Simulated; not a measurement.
{"formula": "Mg6CoGa2", "space_group": "Imm2", "property": "Bader charges", "method": {"name": "r²SCAN, with Bader's analysis of the density", "program": "our DFT code", "known_error": "In our tests on over 100 crystals, our DFT code's and VASP's mean charges of an element differed by 0.01 e in the median, and by about 0.3 e at most, in perchlorates, where our DFT code's match a calculation with all the electrons."}, "notes": ["Sites are numbered by element in the order of the structure's list, and are given only where an element's atoms differ by 0.05 e or more.", "A Bader charge is not an oxidation state: in a salt it's usually smaller, and in an alloy it also counts how the atoms share the space.", "Our own script averages the atoms' charges, and gives any maximum of the density on a bond between two like atoms of a non-metal or metalloid to those atoms.", "Electrons between the atoms, as in an electride, count as an atom's unless the density has a maximum there.", "The remaining notes are on the crystal's structure and ground state.", "r²SCAN puts the magnetic metals Cr, Fe and Co too low in energy beside many of their compounds, so one that has been made can seem unstable, most of all where that element is among its competing phases.", "r²SCAN can give a metal moments that are too large, or that the real one lacks, and can choose the wrong order."], "caution": "The crystal's structure or ground state is in some doubt; see the notes after the results.", "structure": {"cell": {"a": 6.278, "b": 13.57, "c": 7.863}, "sites": [["Mg", "2a", 0, 0, 0], ["Mg", "2b", 0, 0.5, 0.4487], ["Mg", "4c", 0.2443, 0, 0.3383], ["Mg", "4d", 0, 0.1487, 0.558], ["Mg", "4d", 0, 0.3778, 0.0822], ["Mg", "8e", 0.2408, 0.1843, 0.8888], ["Co", "4c", 0.1823, 0, 0.7046], ["Ga", "4d", 0, 0.173, 0.2026], ["Ga", "4d", 0, 0.3399, 0.7055]], "relaxed_in": "r²SCAN", "starting_structure": "a calculated one from the Alexandria database"}, "values": {"mean_charges_e": {"Mg": 1.44, "Co": -3.75, "Ga": -2.44}, "charges_of_unlike_sites_e": {"Mg1": 1.44, "Mg2": 1.39, "Mg3": 1.46, "Mg4": 1.44, "Mg5": 1.41, "Mg6": 1.46, "Ga1": -2.56, "Ga2": -2.32}, "mean_basin_volumes_Å3": {"Mg": 7.4, "Co": 43.3, "Ga": 39.8}}, "ground_state": {"method": "r²SCAN", "program": "our DFT code", "energy_above_hull_meV_per_atom": 66, "magnetic_order": "ferromagnetic", "kind_of_order_is_decided_in_this_method": false}, "notes_on_the_results": {"notes": ["The remaining notes are on the crystal's structure and ground state.", "The crystal's relaxation began in space group P-62m with 9 atoms in the primitive cell, and didn't keep that symmetry.", "The magnetic order is undecided, since an order that lay near or below parallel spins in rougher runs has no final run on this structure."]}, "run_times": {"this_property": ["Our DFT code, r²SCAN single point with Bader charges (36 atoms, 256 k-points, spin-polarised): 18 min on 16 vCPUs (AMD EPYC)."]}}